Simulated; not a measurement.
{"film": "amorphous Ga–Zn oxide (Ga:Zn = 2:1)", "defect": "one added H", "method": "Plane-wave PAW DFT in VASP 6.6.1, with the potentials In_d, Ga_d_GW, Zn, O and H, at 450 eV, in a periodic amorphous cell of about 72 metal atoms, made self-consistent at the one k-point (¼, ¼, ¼). Each run begins with a rough one in PBEsol, which in a charged cell gives a BRMIX warning, as it starts from neutral atoms. Every run is a single point at a structure that r²SCAN relaxed in our DFT code, in a cell that a learned potential had quenched. A defect's structure is a minimum from a search about one site. It needn't be the lowest there, nor its charge the stable one. The cell has one defect for about 100 O, and a uniform background cancels any charge. Its O are matched to the perfect film's by the least movement, which also names any vacant site, and a distance from the defect is from the nearest of that site and its H. r²SCAN and LAK are meta-GGAs, and HSE06 is a screened hybrid. A shift is a core electron's binding energy, as XPS sees it, less its element's mean in the perfect cell. An initial-state shift has no hole, and is that of the depth of r²SCAN's 1s level, for the metals too. A shift with the hole comes from the cost in total energy of taking an electron from one atom's O 1s, In 3d, Ga 2p or Zn 2p shell and out of the cell, while the valence electrons relax, without spin, and the atoms and the other core electrons are held. That cost less the 1s level's depth is set against its mean over eight O, or two atoms of that metal, drawn at random from the perfect cell, and the difference is added to the initial-state shift. A defect's cell is aligned with the perfect one on the levels of the half of the atoms that lie furthest from the defect. The atoms described are any hydroxyl's O, the nearest metal to any H on metal and, where electrons are trapped, the nearby metal or pair of metals whose spheres gain most s electrons in r²SCAN. Beside an H, those must also match the metals that hold the electrons in our DFT code. If that leaves no O or no metal, the most changed one is added, which is that within 4 Å whose 1s level the defect moves most, up or down. In, Ga and Zn count as bonded to O within 2.65, 2.35 and 2.5 Å, and to H within 2.45, 2.2 and 2.25, and H to O within 1.3.", "film's_making": "The film is modelled by 8 cubic, periodic and stoichiometric cells of 168 atoms, with no surface and no hydrogen of their own. A learned potential cooled each from a melt, at 10 K/ps from 1,900 to 700 K, at no pressure. r²SCAN relaxed the cells to zero pressure, though a cube keeps a shear stress of about 1 GPa, and aged them: it put a vacancy (neutral, and +2) or a proton at each O, or a hydride beside each metal atom, relaxed, undid that and relaxed again, and kept any form that was over 0.04 eV lower with no O–O or metal–metal bond. A wider search can still find lower ones. A sputtered or ALD film isn't made so, and its structure may differ.", "known_errors": "An initial-state shift can have the wrong sign beside a defect: in our first 450 or so defects, r²SCAN's hole added 0.4 to 1.0 eV at a hydroxyl, and took 0.3 to 1.0 eV from a metal with trapped electrons, 0.2 ± 0.1 from a hydride's metal and 0.1 ± 0.2 from an O beside a vacancy. Beside a charged defect that was alone, with no free carriers, the shifts would be roughly 0.2 eV higher for each positive charge and lower for each negative one, which can be 100% of them, and that isn't added. The few drawn atoms leave the zero of the shifts with a hole unsure by about 0.04 eV, or 8% of a shift of 0.5 eV. In five defects' cells, a cutoff of 600 eV or four k-points moved r²SCAN's shifts by at most 0.01 eV, or 2% of their mean size. Between gases, such shifts were within about 5% of those of PySCF with all electrons, though each metal had only two or three gases. No larger cell was tried, and no second code has repeated a film.", "lab_check": "Against hydroxyls' measured O 1s shifts in eight crystalline hydroxides and oxyhydroxides, r²SCAN's were 14% (0.16 eV) off on average, mostly too small, which passes our bar of 25%. LAK's and HSE06's were 12% off. In amorphous InGaZnO₄, ZnGa₂O₄ and ZnAl₂O₄, seven separations of O 1s from a metal's line, less the same in that metal's own oxide, were 92% (0.23 eV) off in r²SCAN, which misses that bar, though the sources themselves scatter by 0.1 to 0.3 eV. The shifts of metal–metal bonds in GaSe and InSe had the right sign and were 33% too small, but are too few for a test. No shift at a vacancy or a hydride was checked.", "series": "XPS shifts: added H atoms in amorphous Ga–Zn oxide (Ga:Zn = 2:1)", "cell": {"name": "cell 8, site 77", "atoms_with_no_defect": "Ga48 Zn24 O96", "side_Å": 12.94, "film's_density_g/cm³": 5.08}, "charge": "−1", "hydrogen_is": "a hydroxyl", "atoms_within_4_Å_of_the_defect_or_described_below,_by_their_numbers_in_this_cell,_xyz_in_Å": "H 168: 0.00 0.00 0.00; O 125: 0.87 -0.24 0.35; Ga 14: 2.23 1.00 -0.04; O 77: -2.21 -1.14 0.08; Zn 51: 0.75 -0.52 2.40; O 165: -1.22 0.37 -2.38; Zn 59: 0.56 -0.47 -2.65; O 97: 1.29 2.54 -0.18; Zn 54: -1.10 -2.67 1.18; Ga 22: -2.66 -0.63 -1.65; O 93: -0.73 -1.62 2.77; Zn 57: 0.53 2.76 1.74; O 90: 0.62 -2.46 -2.19; O 75: 0.84 1.28 3.13; O 159: 0.64 -3.35 0.90; O 139: 3.14 0.90 1.63; O 133: 3.38 0.69 -1.40; Ga 15: 1.15 -3.62 -0.83; O 99: 2.33 -1.74 2.59; O 124: -1.07 3.59 1.36; Zn 61: 2.76 0.18 -3.30", "about_this_form": ["Its H is bonded as at charge +1, and metals nearby trap the two further electrons. Except in Ga-rich films with no In, such forms nearly always lie over their site's form at +1 in HSE06, even with the Fermi level at the conduction edge."], "atoms": [{"line": "O 1s of atom 125", "is": "a hydroxyl's O", "neighbours_(and_how_many_O_each_metal_has)": "Ga at 1.89 Å (4 O), Zn at 2.07 Å (4 O); H at 0.968 Å", "from_the_defect_Å": 0.97, "in_the_perfect_film": "Ga at 1.82 Å (4 O), Zn at 1.88 Å (4 O), Zn at 1.95 Å (4 O)", "moved_from_there_Å": 0.17, "initial-state_shift_in_r²SCAN_eV": 0.72, "of_which_the_change_from_the_perfect_film_eV": 1.16, "shift_with_the_hole_eV": {"r²SCAN": 1.33, "LAK": 1.44, "HSE06": 1.34}}, {"line": "Zn 2p of atom 59", "is": "a metal with a share of the trapped electrons", "neighbours": "O at 1.99 and 2.04 Å; nearest metal Zn at 2.38 Å", "from_the_defect_Å": 2.75, "in_the_perfect_film": "O at 1.88, 2.00, 2.02 and 2.09 Å; nearest metal Ga at 2.72 Å", "moved_from_there_Å": 1.8, "s_electrons_gained_in_r²SCAN": 0.19, "initial-state_shift_in_r²SCAN_eV": 0.79, "of_which_the_change_from_the_perfect_film_eV": 0.65, "shift_with_the_hole_eV": {"r²SCAN": 0.05, "LAK": 0.05, "HSE06": -0.02}}, {"line": "Zn 2p of atom 61", "is": "a metal with a share of the trapped electrons", "neighbours": "O at 1.99, 2.06 and 2.12 Å; nearest metal Zn at 2.38 Å", "from_the_defect_Å": 4.31, "in_the_perfect_film": "O at 1.92, 1.96, 2.01 and 2.09 Å; nearest metal Ga at 2.90 Å", "moved_from_there_Å": 1.05, "s_electrons_gained_in_r²SCAN": 0.09, "initial-state_shift_in_r²SCAN_eV": 0.3, "of_which_the_change_from_the_perfect_film_eV": 0.07, "shift_with_the_hole_eV": {"r²SCAN": -0.39, "LAK": -0.39, "HSE06": -0.46}}], "other_atoms_within_4_Å": {"columns": "the atom (and its neighbours), its distance from the defect in Å, its initial-state shift in r²SCAN, and the change in that from the perfect film, in eV", "rows": ["Ga 14 (4 O) 2.45 0.17 0.33", "O 77 (Ga2Zn) 2.49 -0.04 -0.09", "Zn 51 (4 O) 2.57 -0.19 0.25", "O 165 (Ga2Zn) 2.70 0.36 0.09", "O 97 (Ga2Zn) 2.85 0.03 0.03", "Zn 54 (4 O, was 3 O) 3.12 0.18 -0.60", "Ga 22 (4 O) 3.20 0.14 0.05", "O 93 (GaZn2) 3.29 -0.81 -0.09", "Zn 57 (4 O) 3.31 -0.12 0.03", "O 90 (Ga2Zn) 3.35 0.12 -0.12", "O 75 (GaZn3) 3.48 0.06 -0.01", "O 159 (Ga2Zn) 3.53 0.18 -0.08", "O 139 (Ga3) 3.65 0.42 0.18", "O 133 (Ga2Zn) 3.72 0.03 -0.24", "Ga 15 (4 O) 3.88 -0.12 0.04", "O 99 (Ga2Zn) 3.90 0.26 0.09", "O 124 (Ga2Zn) 3.99 -0.23 0.01"]}, "initial-state_shifts_in_r²SCAN_of_the_cell's_95_O_other_than_a_hydroxyl's": {"mean_change_from_the_perfect_film_of_the_11_within_4_Å_eV": -0.02, "greatest_eV": {"here": 0.83, "at_the_same_sites_in_the_perfect_film": 0.85}, "number_over_+0.8_eV": {"here": 1, "at_the_same_sites_in_the_perfect_film": 1}}, "rough_addition_to_the_shifts_beside_the_defect_if_it_were_alone,_with_no_background_or_free_carriers,_as_a_point_charge_in_the_film's_calculated_static_permittivity_eV": -0.25, "mean_seconds_for_one_hole_on_16_vCPUs,_with_the_last_two_starting_from_r²SCAN's_orbitals": {"the start in PBEsol": 270, "r²SCAN": 331, "LAK": 332, "HSE06": 2616}, "run_times": ["r²SCAN ground state, with core levels and field gradients, in VASP, 2 runs (168 to 169 atoms): 541 to 736 s each on 16 vCPUs (AMD EPYC, Intel Xeon).", "single points with a core hole in r²SCAN, then LAK, then HSE06, in VASP, 3 runs (169 atoms): 3,281 to 3,876 s each on 16 vCPUs (AMD EPYC, Intel Xeon).", "LAK ground state, with core levels and field gradients, in VASP (169 atoms): 458 s on 16 vCPUs (Intel Xeon).", "HSE06 ground state, with core levels and field gradients, in VASP (169 atoms): 3,497 s on 16 vCPUs (AMD EPYC)."]}